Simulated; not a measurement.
{"formula": "SrNb(BO3)2", "space_group": "P-1", "property": "orbital make-up of the electronic states", "method": {"name": "r²SCAN, with Löwdin's projections of the states", "program": "our DFT code", "known_error": "In our tests on 61 crystals, our DFT code and VASP agreed within 0.05 eV on a centre and 1 point on a share nine times in ten, but another choice of orbitals often changes a share by 10 to 60% of itself, and typically moves a centre by 0.1 eV, or by 0.3 for an early metal's d and 0.7 for a metal's p."}, "notes": ["Our DFT code projects the states on free atoms' orbitals, made orthogonal by Löwdin's method, and our own script averages over energy, so counts and shares are approximate.", "A shell's centre is the mean energy of the middle 80% of its filled states, over all its element's atoms, and its marks are the means around their 10% and 90% points. Its count includes its share of the bonds, so a formally empty shell has one too.", "What a shell has below the lowest energy that is counted, as in the 2s bands of N, O and F, is left out, so its count can be short.", "Energies are from the valence-band top, and states are counted down to −12 eV. A shell may have gaps between its marks, so its centre is a mean and needn't be a level. Weight in a distant band can pull a mark far out, and the centre too.", "The shares of the highest filled and the lowest empty state are means over any states that are degenerate with them. Those within 0.3 eV can differ, since a flatter band nearby can outweigh that state.", "The rest of the states lies in shells that aren't named, such as most elements' outer s, or in no orbital, as between the atoms. Most metals' empty p shells aren't projected on, so their neighbours' counts and shares take in part of that weight.", "The empty d shell of Sr is projected on for the shares, and not for the counts.", "The d shell of Sr is wide enough to take in part of the neighbours' states, so its weight in the filled states can be too high.", "The remaining notes are on the crystal's structure and ground state.", "r²SCAN can choose the wrong magnetic order, or give one to a crystal that really has none."], "caution": "The crystal's structure or ground state is in some doubt; see the notes after the results.", "structure": {"cell": {"a": 4.942, "b": 4.985, "c": 6.171, "alpha": 66.95, "beta": 89.84, "gamma": 61.45}, "sites": [["Sr", "1a", 0, 0, 0], ["Nb", "1f", 0.5, 0, 0.5], ["B", "2i", 0.2344, 0.52, 0.7147], ["O", "2i", 0.0612, 0.4288, 0.2798], ["O", "2i", 0.296, 0.7664, 0.711], ["O", "2i", 0.4812, 0.2206, 0.7287]], "relaxed_in": "r²SCAN", "starting_structure": "a calculated one from the Alexandria database"}, "values": {"filled_shells": {"Nb 4d": {"electrons_per_atom": 2.8, "centre_eV": -5.25, "lower_mark_eV": -9.4, "upper_mark_eV": -0.1}, "B 2p": {"electrons_per_atom": 1.0, "centre_eV": -7.72, "lower_mark_eV": -8.8, "upper_mark_eV": -6.0}, "O 2p": {"electrons_per_atom": 5.0, "centre_eV": -6.05, "lower_mark_eV": -9.0, "upper_mark_eV": -4.0}}, "shares_within_0.3_eV_of_the_valence_band_top_percent": {"Nb 4d": 76, "O 2p": 17, "B 2p": 2, "Sr 4d": 1, "the rest": 3}, "shares_within_0.3_eV_of_the_conduction_band_bottom_percent": {"Nb 4d": 77, "O 2p": 15, "B 2p": 3, "Sr 4d": 1, "the rest": 4}, "shares_of_the_highest_filled_state_percent": {"Nb 4d": 73, "O 2p": 22, "B 2p": 1, "the rest": 3}, "shares_of_the_lowest_empty_state_percent": {"Nb 4d": 81, "O 2p": 8, "B 2p": 6, "Sr 4d": 2, "the rest": 3}, "other_spins_edge_below_the_valence_band_top_eV": 3.49, "other_spins_edge_above_the_conduction_band_bottom_eV": 0.48, "top_and_bottom_have_opposite_spins": false}, "ground_state": {"method": "r²SCAN", "program": "our DFT code", "energy_above_hull_meV_per_atom": 71, "magnetic_order": "ferromagnetic", "kind_of_order_is_decided_in_this_method": false}, "notes_on_the_results": {"notes": ["The remaining notes are on the crystal's structure and ground state.", "The magnetic order is undecided, since the lowest states are too close to rank with confidence.", "The gap depends on the order: in r²SCAN and on the same k-points, another state, with opposed spins and no net moment, has a gap that is 0.07 eV wider.", "Without a U, the gap in r²SCAN of a compound with moments on an open d shell can be several times too narrow."]}, "run_times": {"this_property": ["Our DFT code, r²SCAN single point with density of states, 2 runs (10 atoms, 336 k-points, 1,820-point k-mesh for the density of states, spin-polarised): 61 to 68 s each on 16 vCPUs (AMD EPYC).", "Of these, the runs added for the analysis of the shells (methods run: r²SCAN) used 16 vCPU-minutes.", "Of these, the runs added for the analysis of the band edges (methods run: r²SCAN) used 18 vCPU-minutes.", "A calculation may also rest on runs that weren't added for it."]}}